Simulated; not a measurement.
{"film": "amorphous InGaZnO₄ of low density (5.24 g/cm³)", "defect": "one H in an oxygen vacancy", "method": "Plane-wave PAW DFT in VASP 6.6.1, with the potentials In_d, Ga_d_GW, Zn, O and H, at 450 eV, in a periodic amorphous cell of about 72 metal atoms, made self-consistent at the one k-point (¼, ¼, ¼). Each run begins with a rough one in PBEsol, which in a charged cell gives a BRMIX warning, as it starts from neutral atoms. Every run is a single point at a structure that r²SCAN relaxed in our DFT code, in a cell that a learned potential had quenched. A defect's structure is a minimum from a search about one site. It needn't be the lowest there, nor its charge the stable one. The cell has one defect for about 100 O, and a uniform background cancels any charge. Its O are matched to the perfect film's by the least movement, which also names any vacant site, and a distance from the defect is from the nearest of that site and its H. r²SCAN and LAK are meta-GGAs, and HSE06 is a screened hybrid. A shift is a core electron's binding energy, as XPS sees it, less its element's mean in the perfect cell. An initial-state shift has no hole, and is that of the depth of r²SCAN's 1s level, for the metals too. A shift with the hole comes from the cost in total energy of taking an electron from one atom's O 1s, In 3d, Ga 2p or Zn 2p shell and out of the cell, while the valence electrons relax, without spin, and the atoms and the other core electrons are held. That cost less the 1s level's depth is set against its mean over eight O, or two atoms of that metal, drawn at random from the perfect cell, and the difference is added to the initial-state shift. A defect's cell is aligned with the perfect one on the levels of the half of the atoms that lie furthest from the defect. The atoms described are any hydroxyl's O, the nearest metal to any H on metal and, where electrons are trapped, the nearby metal or pair of metals whose spheres gain most s electrons in r²SCAN. Beside an H, those must also match the metals that hold the electrons in our DFT code. If that leaves no O or no metal, the most changed one is added, which is that within 4 Å whose 1s level the defect moves most, up or down. In, Ga and Zn count as bonded to O within 2.65, 2.35 and 2.5 Å, and to H within 2.45, 2.2 and 2.25, and H to O within 1.3.", "film's_making": "The film is modelled by 8 cubic, periodic and stoichiometric cells of 168 atoms, with no surface and no hydrogen of their own. A learned potential cooled each from a melt, at 10 K/ps from 1,900 to 700 K, in a swollen box that it then released, which left it less dense, with wider voids. r²SCAN relaxed the cells to zero pressure, though a cube keeps a shear stress of about 1 GPa, and aged them: it put a vacancy (neutral, and +2) or a proton at each O, or a hydride beside each metal atom, relaxed, undid that and relaxed again, and kept any form that was over 0.04 eV lower with no O–O or metal–metal bond. A wider search can still find lower ones. A sputtered or ALD film isn't made so, and its structure may differ.", "known_errors": "An initial-state shift can have the wrong sign beside a defect: in our first 450 or so defects, r²SCAN's hole added 0.4 to 1.0 eV at a hydroxyl, and took 0.3 to 1.0 eV from a metal with trapped electrons, 0.2 ± 0.1 from a hydride's metal and 0.1 ± 0.2 from an O beside a vacancy. Beside a charged defect that was alone, with no free carriers, the shifts would be roughly 0.2 eV higher for each positive charge and lower for each negative one, which can be 100% of them, and that isn't added. The few drawn atoms leave the zero of the shifts with a hole unsure by about 0.04 eV, or 8% of a shift of 0.5 eV. In five defects' cells, a cutoff of 600 eV or four k-points moved r²SCAN's shifts by at most 0.01 eV, or 2% of their mean size. Between gases, such shifts were within about 5% of those of PySCF with all electrons, though each metal had only two or three gases. No larger cell was tried, and no second code has repeated a film.", "lab_check": "Against hydroxyls' measured O 1s shifts in eight crystalline hydroxides and oxyhydroxides, r²SCAN's were 14% (0.16 eV) off on average, mostly too small, which passes our bar of 25%. LAK's and HSE06's were 12% off. In amorphous InGaZnO₄, ZnGa₂O₄ and ZnAl₂O₄, seven separations of O 1s from a metal's line, less the same in that metal's own oxide, were 92% (0.23 eV) off in r²SCAN, which misses that bar, though the sources themselves scatter by 0.1 to 0.3 eV. The shifts of metal–metal bonds in GaSe and InSe had the right sign and were 33% too small, but are too few for a test. No shift at a vacancy or a hydride was checked.", "series": "XPS shifts: single H atoms in oxygen vacancies in amorphous InGaZnO₄ of low density (5.24 g/cm³)", "cell": {"name": "cell 5, site 151", "atoms_with_no_defect": "In24 Ga24 Zn24 O96", "side_Å": 13.19, "film's_density_g/cm³": 5.24}, "charge": "+1", "hydrogen_is": "H on metal", "metals_about_the_vacant_site_in_the_perfect_film": "Ga2Zn", "atoms_within_4_Å_of_the_defect_or_described_below,_by_their_numbers_in_this_cell,_xyz_in_Å": "the vacant site: 0.00 -0.01 -0.22; H 167: 0.00 0.00 0.00; Ga 42: 0.64 0.09 1.44; Ga 25: -1.47 0.53 -1.56; O 94: 0.08 1.50 -2.13; Zn 70: 1.61 0.35 -2.36; O 96: -0.78 0.16 2.74; O 76: -2.08 2.06 -0.76; O 108: 1.34 -1.41 2.33; O 131: 2.20 1.10 1.78; O 111: -2.92 -0.54 -0.96; O 100: 1.38 -1.47 -2.68; O 137: -1.49 -0.61 -3.10; O 163: 3.03 -1.33 0.02; O 157: -0.16 2.97 1.58; O 102: -0.50 -3.39 0.40; In 10: -0.63 3.51 -0.47; O 153: 3.11 1.13 -1.60; In 23: -2.93 -0.11 2.30; O 79: -2.22 -2.08 2.20; In 9: 3.76 0.78 0.31; Ga 44: -0.14 -1.83 -3.63; In 22: -0.38 -2.03 3.39; In 8: 2.66 -2.65 -1.56", "atoms": [{"line": "O 1s of atom 94", "is": "the most changed O within 4 Å", "neighbours_(and_how_many_O_each_metal_has)": "Zn at 1.92 Å (3 O), Ga at 1.92 Å (4 O), Zn at 1.99 Å (4 O)", "from_the_defect_Å": 2.44, "in_the_perfect_film": "Zn at 1.92 Å (4 O), Zn at 2.00 Å (4 O), In at 2.21 Å (5 O), In at 2.23 Å (6 O)", "moved_from_there_Å": 0.72, "initial-state_shift_in_r²SCAN_eV": 0.33, "of_which_the_change_from_the_perfect_film_eV": 0.7, "shift_with_the_hole_eV": {"r²SCAN": 0.2, "LAK": 0.22, "HSE06": 0.23}}, {"line": "Ga 2p of atom 42", "is": "the nearest metal to an H on metal", "neighbours": "O at 1.88, 1.90 and 1.92 Å; H at 1.58 Å; nearest metal In at 3.05 Å", "from_the_defect_Å": 1.58, "in_the_perfect_film": "O at 1.84, 1.93, 1.93, 2.06 and 2.13 Å; nearest metal Zn at 2.94 Å", "moved_from_there_Å": 0.4, "initial-state_shift_in_r²SCAN_eV": 0.81, "of_which_the_change_from_the_perfect_film_eV": 0.35, "shift_with_the_hole_eV": {"r²SCAN": 0.59, "LAK": 0.64, "HSE06": 0.58}}], "other_atoms_within_4_Å": {"columns": "the atom (and its neighbours), its distance from the defect in Å, its initial-state shift in r²SCAN, and the change in that from the perfect film, in eV", "rows": ["Ga 25 (4 O) 2.06 0.79 0.49", "Zn 70 (3 O, was 4 O) 2.70 0.65 0.83", "O 96 (In2GaZn) 2.85 0.61 0.03", "O 76 (In2Ga) 2.98 0.02 -0.01", "O 108 (In3Ga) 3.04 0.23 0.26", "O 131 (In3Ga) 3.04 0.70 0.35", "O 111 (InGa2) 3.06 0.10 -0.09", "O 100 (InGaZn) 3.18 0.55 0.30", "O 137 (In2Ga2) 3.29 0.50 -0.12", "O 163 (In3, was In3Zn) 3.31 -0.11 0.02", "O 157 (In2Zn, was In2GaZn) 3.37 -0.51 -0.52", "O 102 (InGa2) 3.45 0.16 0.08", "In 10 (5 O, was 6 O) 3.59 -0.38 0.02", "O 153 (In2Zn) 3.59 -0.08 0.54", "In 23 (5 O) 3.73 0.27 -0.06", "O 79 (In2Ga) 3.76 -0.02 0.00", "In 9 (5 O) 3.85 0.23 0.34", "Ga 44 (4 O) 3.87 0.29 0.03", "In 22 (5 O) 3.97 0.09 0.04", "In 8 (4 O) 3.97 0.40 0.08"]}, "initial-state_shifts_in_r²SCAN_of_the_cell's_95_O": {"mean_change_from_the_perfect_film_of_the_13_within_4_Å_eV": 0.12, "greatest_eV": {"here": 1.01, "at_the_same_sites_in_the_perfect_film": 1.01}, "number_over_+0.8_eV": {"here": 1, "at_the_same_sites_in_the_perfect_film": 1}}, "rough_addition_to_the_shifts_beside_the_defect_if_it_were_alone,_with_no_background_or_free_carriers,_as_a_point_charge_in_the_film's_calculated_static_permittivity_eV": 0.25, "mean_seconds_for_one_hole_on_16_vCPUs,_with_the_last_two_starting_from_r²SCAN's_orbitals": {"the start in PBEsol": 243, "r²SCAN": 388, "LAK": 696, "HSE06": 2958}, "run_times": ["r²SCAN ground state, with core levels and field gradients, in VASP, 2 runs (168 atoms): 680 to 764 s each on 16 vCPUs (AMD EPYC, Intel Xeon).", "single points with a core hole in r²SCAN, then LAK, then HSE06, in VASP, 2 runs (168 atoms): 3,655 to 4,918 s each on 16 vCPUs (AMD EPYC, Intel Xeon).", "LAK ground state, with core levels and field gradients, in VASP (168 atoms): 751 s on 16 vCPUs (AMD EPYC).", "HSE06 ground state, with core levels and field gradients, in VASP (168 atoms): 2,711 s on 16 vCPUs (Intel Xeon)."]}